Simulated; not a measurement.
{"subject": "Segregation of Cu in place of W to the (211) twin boundary of WSi2 (C11b)", "series": ["Guests in place of W at the (211) twin boundary of WSi2 (C11b), in which the guest changes", "Cu in place of W at the grain boundaries of WSi2 (C11b), in which the boundary changes"], "method": "Plane-wave PAW r²SCAN, at a cutoff of 450 eV, with no spin–orbit coupling, zero-point energy or entropy. The periodic cell has 162 sites and one guest for every 0.85 nm² of the boundary, 8.4 Å from its images. Its size is fixed, and its second boundary, whose atoms are held, is 12.9 Å away. The learned potential PET-MAD proposed forms at the boundary from 29 starts. r²SCAN relaxed 3 of those forms, mostly the likeliest to be lowest. The perfect crystal, in a cell of 81 sites, was searched likewise. Throughout, the perfect crystal included, the guest replaces one W atom. It may prefer another sort of site, which isn't compared here. A guest beside a vacancy wasn't tried, and a large one may lie lower there. Relaxations ran to 0.015 eV/Å, looser than the program's default, on 4 k-points with a Gaussian smearing of 0.25 eV. Each energy is a single point on 27 k-points, at a smearing of 0.15 eV, with a search for lower electronic states, extrapolated to no smearing. In those the program solves a few k-points and interpolates to the rest, which isn't its default, and the search's trials take a coarser mesh. The other cells' meshes are about as dense. The other methods are such single points on r²SCAN's lowest structures, scaled to their own volume of WSi2: PBEsol (360 eV, lengths × 0.9988) and RPBE (360 eV, lengths × 1.011). Neighbours are an element's atoms up to 1.25 times as far as its nearest. A segregation energy is a form's energy less that of the guest's lowest form in the perfect crystal, so a negative one means that the boundary binds it. The perfect crystal's lowest form was also relaxed in r²SCAN in a cell of 432 sites. That changes its lowest energy by -0.04 eV in r²SCAN, -0.03 eV in PBEsol and -0.04 eV in RPBE, and the segregation energies count from there. Whether the guest would dissolve or precipitate isn't tested.", "known_errors": "In our tests on 6 cases in conducting compounds, twice the area moved the lowest segregation energy by 0.03 eV on average (3% of the mean size, and at most 0.05 eV), and the change in the work of separation by 0.02 eV on average (2% of the mean size, and at most 0.03 eV). Harder searches on other potentials found a form over 0.05 eV lower, in the bulk or at the boundary, in 1 of 20 random cases, and on the faces in 1 of 20. The wider cells were of NiAl, RuAl and TiN, the searches were in those, ZrN and TaN, and neither had a silicide or an antisite. In MoSi2 and WSi2 a defect's energy can converge slowly with the cell's size. So a weak binding's sign may differ at a lower coverage. ", "lab_check": "Too few measurements could be compared to pass or fail our segregation energies in conducting compounds. Against the only one, a loosely measured free energy in NiAl, r²SCAN bound the guest too strongly, by 438% of the measured size.", "clean_boundary": {"method": "r²SCAN", "crystal": "C11b", "disorientation_deg": 42.16, "energy_J_m2": 1.596, "excess_volume_A": 0.22, "work_of_separation_J_m2": 3.33, "roomiest_hole_radius_A": 2.23, "roomiest_hole_radius_in_the_bulk_A": 1.74, "repeat_in_coincidence_cells": 1, "found_by": "A search of 1,173 trials on interatomic potentials, ranked by the learned PET-MAD, varied the grains' slide, the boundary's number of atoms and its repeat, at the crystal's composition. r²SCAN relaxed the lowest candidates, and this is the lowest of those that ended soundly, or the simplest that ties with it."}, "in_the_perfect_crystal": [{"form": "in place of W", "r²SCAN": {"site_without_the_guest": {"neighbours": "10 Si at a mean 2.61 Å and 4 W at a mean 3.21 Å", "Voronoi_volume_A3": 13.4}, "guest_to_neighbours_A": {"Si": [2.62, 2.62, 2.62, 2.62, 2.62, 2.62, 2.62, 2.62, 2.63, 2.63], "W": [3.23, 3.23, 3.24, 3.24]}, "guest_Voronoi_volume_A3": 13.5, "largest_move_of_the_host_A": 0.02, "guest_Bader_charge_e": 0.06}}], "at_the_boundary": [{"form": "in place of W, 1.6 Å from the plane", "such_places_per_nm2": 7.02, "r²SCAN": {"site_without_the_guest": {"neighbours": "9 Si at a mean 2.59 Å and 4 W at a mean 3.21 Å", "Voronoi_volume_A3": 14.1}, "guest_off_that_site_A": 0.54, "guest_to_neighbours_A": {"Si": [2.45, 2.46, 2.5, 2.54, 2.59, 2.67, 2.9, 2.9], "W": [2.88, 3.03, 3.48]}, "guest_Voronoi_volume_A3": 14.7, "largest_move_of_the_host_A": 0.47, "guest_Bader_charge_e": -0.04, "segregation_energy_eV": -0.98}}, {"form": "in place of W, 3.0 Å from the plane (the tightest site)", "such_places_per_nm2": 7.02, "r²SCAN": {"site_without_the_guest": {"neighbours": "9 Si at a mean 2.59 Å and 4 W at a mean 3.22 Å", "Voronoi_volume_A3": 13.8}, "guest_to_neighbours_A": {"Si": [2.41, 2.44, 2.54, 2.55, 2.6, 2.64, 2.65, 2.65, 2.71], "W": [2.98, 3.02, 3.42, 3.57]}, "guest_Voronoi_volume_A3": 13.6, "largest_move_of_the_host_A": 0.21, "guest_Bader_charge_e": -0.06, "segregation_energy_eV": -0.59}}, {"form": "in place of W, on the plane (the roomiest site)", "such_places_per_nm2": 3.51, "r²SCAN": {"site_without_the_guest": {"neighbours": "10 Si at a mean 2.65 Å and 4 W at a mean 3.30 Å", "Voronoi_volume_A3": 14.5}, "guest_off_that_site_A": 0.47, "guest_to_neighbours_A": {"Si": [2.41, 2.44, 2.44, 2.48, 2.55, 2.68, 2.69, 2.95, 2.98], "W": [2.86, 3.38]}, "guest_Voronoi_volume_A3": 14.3, "largest_move_of_the_host_A": 0.25, "guest_Bader_charge_e": -0.04, "segregation_energy_eV": -0.57}}], "lowest_form": {"segregation_energy_eV": {"r²SCAN": -0.98, "PBEsol": -0.91, "RPBE": -0.88}, "agreement": "The methods agree on the sign. In r²SCAN, PBEsol and RPBE the boundary binds the guest. They span 0.10 eV, or 10% of the largest."}, "cohesion": {"method": "The cell is parted at the weakest cut that was found for the clean boundary (others may be as weak) by 13 Å of vacuum, with a dipole correction, and relaxed. The change in the work of separation is the guest's energy on the faces less that in its lowest form at the boundary (Rice and Wang's measure), so a positive one strengthens it and a negative one embrittles it. This is ideal brittle parting, with no plasticity, and it matters only as far as the guest gathers there. r²SCAN relaxed 2 of the potential's forms on the faces.", "lab_check": "Too few measurements could be compared to pass or fail our changes to cohesion in conducting compounds. r²SCAN had the right sign for 0 of 2 guests that mechanical tests find to strengthen NiAl's boundaries, or for 2 of 2 with the guest left where the cut finds it. No other compound was checked.", "with_the_guest_in_its_lowest_form_on_or_just_under_either_face": {"form": "in place of W, 0.8 Å beneath the outermost plane of a face that ends in Si, though open to the vacuum", "r²SCAN": {"site_without_the_guest": {"neighbours": "7 Si at a mean 2.55 Å and 2 W at a mean 3.13 Å"}, "guest_to_neighbours_A": {"Si": [2.36, 2.4, 2.51, 2.57, 2.59, 2.63, 2.65], "W": [2.93, 3.11]}, "largest_move_of_the_host_A": 0.14, "guest_Bader_charge_e": -0.19, "change_in_work_function_eV": 0.03, "segregation_energy_eV": -2.84}, "change_in_work_of_separation_eV_per_guest": {"r²SCAN": -1.86, "PBEsol": -1.82, "RPBE": -1.61}, "at_this_coverage": {"r²SCAN": {"J_m2": -0.35, "percent_of_the_clean_work": -10.5}}, "agreement": "The methods agree on the sign. In r²SCAN, PBEsol and RPBE it lowers the work of separation of the boundary. They span 0.25 eV, or 13% of the largest."}, "with_the_guest_left_where_that_cut_finds_it": "the same form"}, "structure": {"about": "The lowest form at the boundary, relaxed in r²SCAN, in Å, from the guest outwards. The boundary is normal to z.", "cell": [[9.336, 3.967, 0.0], [-2.873, 7.935, 0.0], [0.0, 0.0, 25.862]], "atoms": "Cu 0.00 0.00 0.00; Si 0.27 -1.47 -1.94; Si 1.86 1.58 0.25; Si -0.43 -2.45 0.25; Si -1.42 1.70 1.25; Si 1.52 -0.95 1.86; Si 0.26 1.03 -2.45; W 2.43 -0.07 -1.54; Si -2.59 -1.17 -0.55; Si -0.47 2.81 -0.55; W -0.52 0.16 2.98; Si -2.66 1.32 -0.98; Si 1.61 1.57 2.60; W -1.90 -0.33 -2.90; Si -0.52 -2.42 2.61; Si 2.37 -2.62 -0.98; W -3.50 0.37 1.46; Si 2.45 2.49 -2.00; W 3.79 0.33 1.46; W 1.60 -3.62 1.45; Si -1.91 -2.90 -2.42; W 0.27 -4.04 -1.53; Si -0.54 2.74 3.38; Si -3.60 -2.12 1.41; W 1.70 4.10 -0.14; Si 3.62 -2.17 1.41; Si -1.91 2.21 -3.40; W 0.97 -0.61 -4.33; Si -2.68 -1.20 3.42; W 0.25 3.60 -2.87; W -2.62 -3.81 -0.14; Si 4.57 -1.21 -0.56; Si 4.56 1.34 -1.01; Si -2.71 1.34 3.85; Si 3.51 3.09 1.51; Si 3.13 -1.76 -3.40; W 2.36 -0.09 4.34; W -4.76 -0.07 -1.54; Si 3.12 0.79 -3.84; Si 0.96 -3.17 -3.82; Si 0.22 -1.49 4.86; Si -0.80 -4.85 1.52; Si 2.34 -2.65 3.88; Si 0.97 1.96 -4.79; Si -1.17 -2.00 -4.79; W 1.63 4.12 3.02; Si 0.20 1.06 5.28; Si -1.18 0.54 -5.26; W -2.68 -3.81 3.01; Si -4.05 -1.75 -3.39; Si -4.07 0.80 -3.83; Si -5.47 1.56 0.22; Si -4.74 2.49 -1.98; Si 4.53 -1.23 3.44; Si 2.38 2.48 4.85; W 0.22 -4.04 4.37; W 5.28 -0.34 -2.90; Si 4.48 1.33 3.87; Si 2.41 5.02 -2.43; W -1.94 -0.34 5.76; W 3.11 3.36 -4.34; Si -5.53 1.55 2.65; Si -1.95 -2.91 5.29; W -1.19 -4.57 -4.33; W -4.81 -0.08 4.39; W -1.18 3.11 -5.72; W -3.33 -0.86 -5.71; W 0.21 3.62 5.77; Si 1.69 -2.26 -6.23; Si 1.68 0.28 -6.65; Si -1.94 2.22 6.26; W 3.85 -0.87 -5.72; Si 0.97 4.50 -5.26; Si -3.34 -3.43 -5.26; Si 3.09 -1.75 6.26; W -0.47 -1.13 -7.15; Si -4.79 2.49 4.86; Si -3.34 1.71 -6.22; W 0.94 -0.60 7.19; Si 3.09 0.79 6.71; Si 0.93 -3.18 6.70; Si 3.85 1.71 -6.23; Si -0.48 -3.68 -6.66; Si 2.36 5.02 5.30; Si -4.09 -1.75 6.27; Si -0.47 1.44 -7.64; W 5.24 -0.34 5.78; W 1.68 2.83 -7.15; Si -4.10 0.79 6.70; Si 6.00 -2.00 -4.80; Si 0.94 1.96 7.66; Si -1.21 -2.00 7.66; Si -1.22 0.53 8.12; Si -2.62 -2.53 -7.63; Si -2.65 0.01 -8.07; W 3.09 3.36 7.19; W -1.22 -4.57 7.19; Si 3.83 4.25 -6.65; W 2.39 -1.39 -8.54; Si -0.50 3.98 -8.07; W -2.63 -5.10 -7.15; W -1.21 3.10 8.59; Si 4.56 -2.53 -7.63; Si 4.53 0.01 -8.07; W -3.37 -0.86 8.59; W -2.64 2.58 -8.54; Si 0.93 4.50 8.12; W 3.82 -0.87 8.59; Si 2.43 1.17 -9.05; Si -3.37 -3.43 8.13; Si 0.28 -2.79 -9.05; Si 0.25 -0.25 -9.51; Si 1.67 -2.26 9.09; Si 1.65 0.28 9.52; Si -3.36 1.71 9.09; W -4.80 -1.39 -8.53; Si 5.97 -2.00 7.67; Si 3.82 1.71 9.09; W -0.49 -1.13 10.02; W 0.25 2.35 -9.93; Si -0.50 -3.69 9.52; W -1.90 -1.62 -9.93; Si -4.75 1.17 -9.05; Si 2.40 3.71 -9.51; Si -1.93 0.96 -10.28; W 1.66 2.83 10.02; Si -1.90 -4.22 -9.51; Si -0.48 1.44 10.50; Si 3.81 4.25 9.52; Si -2.64 -2.53 10.50; Si 3.09 -3.01 -10.28; Si -2.67 0.01 10.94; W 5.28 -1.62 -9.93; Si -4.09 -3.01 -10.28; W -2.65 -5.10 10.02; Si 1.21 0.68 -11.50; Si -0.51 3.97 10.94; W 1.04 -1.82 -11.50; Si 4.54 -2.53 10.50; W 2.37 -1.39 11.40; Si 4.51 0.01 10.94; W -2.65 2.58 11.40; Si -0.94 -3.29 -11.50; Si 3.44 -0.59 -11.50; Si -1.58 3.38 -11.50; Si -3.74 -0.59 -11.50; W 3.19 2.15 -11.50; Si 2.42 1.17 11.92; Si 0.27 -2.80 11.91; W -3.99 2.15 -11.50; Si 0.25 -0.25 12.37; W -4.81 -1.39 11.40; Si 3.37 4.65 -11.50; Si -4.76 1.17 11.91; Si -1.93 0.96 -12.71; W 0.25 2.35 12.79; W -1.90 -1.62 12.79; Si 2.40 3.71 12.37; Si -1.90 -4.22 12.37; Si 3.09 -3.01 -12.71; Si -4.09 -3.01 -12.71; W 5.28 -1.62 12.79"}, "run_times": ["relaxations with the learned potential PET-MAD, which propose the guest's sites, 3 runs (81 to 162 atoms): 75 to 222 s each on 16 vCPUs (AMD EPYC).", "r²SCAN relaxation, 12 runs (81 to 162 atoms): 51 to 1,027 s each on 8 vCPUs (AMD EPYC, Intel Xeon).", "r²SCAN single point, with a search for lower electronic states, in the DFT code, 4 runs (81 atoms): 228 to 267 s each on 8 vCPUs (AMD EPYC).", "PBEsol stresses of the perfect crystal, for its lattice, in the DFT code (3 atoms): 22 s on 16 vCPUs (AMD EPYC).", "PBEsol single point, with a search for lower electronic states, in the DFT code, 4 runs (81 atoms): 102 to 170 s each on 8 vCPUs (AMD EPYC).", "RPBE stresses of the perfect crystal, for its lattice, in the DFT code (3 atoms): 25 s on 16 vCPUs (AMD EPYC).", "RPBE single point, with a search for lower electronic states, in the DFT code, 4 runs (81 atoms): 116 to 337 s each on 8 vCPUs (AMD EPYC, Intel Xeon, Intel Xeon Platinum 8259CL).", "r²SCAN single point, with a search for lower electronic states, in the DFT code, 6 runs (162 atoms): 497 to 2,394 s each on 16 vCPUs (AMD EPYC 9755, Intel Xeon).", "PBEsol single point, with a search for lower electronic states, in the DFT code, 4 runs (162 atoms): 329 to 775 s each on 16 vCPUs (AMD EPYC, Intel Xeon).", "RPBE single point, with a search for lower electronic states, in the DFT code, 4 runs (162 atoms): 361 to 1,023 s each on 16 vCPUs (Intel Xeon).", "r²SCAN relaxation (432 atoms): 24 s on one H100.", "r²SCAN single point, with a search for lower electronic states, in the DFT code, 2 runs (432 atoms): 64 s each on one H100.", "PBEsol single point, with a search for lower electronic states, in the DFT code, 2 runs (432 atoms): 32 to 33 s each on one H100.", "RPBE single point, with a search for lower electronic states, in the DFT code, 2 runs (432 atoms): 37 s each on one H100."]}